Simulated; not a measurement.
{"subject": "Diffusion of one Pd adatom on two layers of pseudomorphic Pd on Mo(110)", "series": ["Adatoms on two layers of pseudomorphic Pd on Mo(110), in which the adatom changes", "Pd adatoms on Mo(110), with a pseudomorphic cap beneath them, in which the cap changes"], "substrate": "The cell has Mo₄₈Pd₃₂ and one adatom, in 10.89 × 10.89 Å at 109°, and is 24.4 Å high. It was cut from the bcc crystal (a = 3.143 Å in r²SCAN+rVV10), with close-packed rows along x, and its lowest 32 atoms are held. The added element's arrangement is a chosen model, begun on the sites that continue the metal's own stacking, and wasn't compared with others, such as mixed, clustered or misfitted ones. The clean slab was relaxed in each semilocal method, also from one random shake, after which it distorted by up to 0.47 Å in r²SCAN+rVV10 (which lowers the cell by 0.94 eV). Each method keeps its own lowest structure, and the others' began from r²SCAN+rVV10's. The lowest site's slab was also relaxed without its adatom. That found nothing lower in r²SCAN+rVV10, PBEsol and RPBE, though in r²SCAN+rVV10, PBEsol and RPBE the whole top layer has moved with the adatom on it, which may depend on the cell's size. No other reconstruction was tried, whatever the real face does.", "method": {"r²SCAN+rVV10": "Plane-wave PAW in the DFT code, with a cutoff of 450 eV (the middle of a smooth one), 3 × 3 k-points centred on Γ, Gaussian smearing of 0.15 eV extrapolated to zero, and a dipole correction. Spin is collinear, with a free moment. Each site and saddle is converged to 0.03 eV/Å on DFT's own forces, and each saddle's DFT curvature along its path is negative or nearly zero, unless a doubt says otherwise. Forces had an SCF tolerance of 1e-6 eV an atom, which is looser than the default. Each energy had the default, and the program's search for lower electronic states.", "PBEsol": "Converged in the same way at its own lattice constant (-0.4%), with a cutoff of 420 eV. Its points began at r²SCAN+rVV10's, and it had no search of its own for other sites or paths.", "RPBE": "Converged in the same way at its own lattice constant (+1.0%), with a cutoff of 420 eV. Its points began at r²SCAN+rVV10's, and it had no search of its own for other sites or paths.", "search": "The learned potential PET-MAD-S v1.6.0, corrected to this case's 29 r²SCAN+rVV10 points, proposed the structures. From 9 unlike places it found 2 sites and traced 11 paths between sites, and 6 exchanges with one surface atom, of which DFT followed the lowest if it came within about 0.6 eV of the hops. Every energy here is DFT's, but which sites a saddle joins, and the stability of each point in other directions, rest on that corrected potential.", "left_out": "The energies have no zero-point or thermal part, and no spin–orbit coupling. The cell is neutral, and the surface has no defects but those named."}, "known_errors": ["No measurement on a strained, capped, alloyed or partly covered metal was compared. Against 87 measured barriers on flat faces, mostly of metals, r²SCAN+rVV10's median error is 26% (0.08 eV), more often too high than too low, which misses our mark of 20%. Between cases that share an adatom or a substrate and differ by over 0.1 eV, it has the right order in 169 of 186 pairs, with a mean error of 47% of the mean difference. The measurements have errors too, and those of different laboratories sometimes differ severalfold. On the 67 that all three have, the median errors are 25% in r²SCAN+rVV10, 26% in PBEsol and 19% in RPBE.", "Against 26 measured adsorption energies of metal atoms, nearly all on metals, r²SCAN+rVV10's median error is 26% (0.53 eV; always guessing the measured median gives 15%), and it binds too strongly in 21. That misses our mark of 10%.", "A harder search from other starts, begun on another potential, was made for 24 random cases of this sort. It changed none of 31 barriers by over 0.03 eV, and 2 more had a value in only one of the searches. Rearranged structures are only met by chance, and it met one over 0.1 eV below the usual search's lowest in 1 of those cases. In one its lowest site was 1.6 eV (20%) higher.", "In 15 random cases on flat metals, two more layers with a finer k-mesh and more vacuum changed barriers by a mean of 0.01 eV (2% of their mean size) and at most 0.03 eV, and adsorption energies by a mean of 0.04 eV (1% or less of their mean size) and at most 0.14 eV. In 1 case the larger cell gave no barrier. In one more the two cells' lowest sites were unlike structures, 2.8 eV apart.", "In 11 random cases on flat metals, a wider cell changed barriers by a mean of 0.01 eV (3% of their mean size) and at most 0.07 eV, and adsorption energies by a mean of 0.04 eV (1% of their mean size) and at most 0.11 eV. In one more the two cells' lowest sites were unlike structures, 1.1 eV apart."], "meanings": "An adsorption energy is from the clean slab and the free atom, and is negative where the atom binds. A barrier for hopping is the highest saddle on the lowest route that was found from the adatom's lowest site to a copy of it, less that site's energy. A structure counts as rearranged, and not as a site, if an atom of the slab has left its place, or if the adatom lies over 2 Å below where it would touch the slab from above (by covalent radii). In an exchange the adatom takes a surface atom's place, and that atom becomes the adatom. Its barrier also counts from the lowest site.", "doubts": ["Some of these results are doubtful; see the notes after them."], "energies_eV": {"barrier for hopping, in the easiest direction": {"r²SCAN+rVV10": 0.461, "PBEsol": 0.526, "RPBE": 0.396}, "barrier for exchange with a surface atom": {"r²SCAN+rVV10": 0.988, "PBEsol": 1.041, "RPBE": 1.048}, "adsorption energy": {"r²SCAN+rVV10": -3.474, "PBEsol": -3.532, "RPBE": -2.413}}, "agreement_between_methods": ["The barrier for hopping spans 0.130 eV among these 3 methods, or 28% of their mean size.", "The adsorption energy spans 1.119 eV among these 3 methods, or 36% of their mean size.", "Of the easiest hop and exchange, the easiest hop is lower in r²SCAN+rVV10, PBEsol and RPBE.", "They agree on the sign of each energy that more than one of them gives."], "rates_per_second": {"about": "At 25, 100, 250 and 400 °C, for crossing one copy of that saddle from the site that its barrier counts from, by transition-state theory with no tunnelling or recrossing. Every method takes r²SCAN+rVV10's prefactors, which treat the adatom alone, on a held slab, as a quantum harmonic oscillator. The prefactors haven't been checked against measurements, and an error of 0.1 eV in a barrier changes a rate 49-fold at 25 °C and 5.6-fold at 400 °C.", "hopping, in the easiest direction": {"prefactor": "2.8e12, 2.8e12, 2.8e12, 2.8e12 (from vibrations of 2.9, 3.5 and 4.3 THz at the site, and 3.2 and 4.7 THz across the saddle)", "r²SCAN+rVV10": "4.6e4, 1.7e6, 1.0e8, 1.0e9", "PBEsol": "3.7e3, 2.2e5, 2.4e7, 3.3e8", "RPBE": "5.8e5, 1.3e7, 4.3e8, 3.1e9", "fastest_over_slowest": "1.6e2, 57, 18, 9.4"}, "exchange with a surface atom": {"prefactor": "2.8e12, 2.8e12, 2.8e12, 2.8e12 (assumed to be that for hopping in the easiest direction, so these rates may be tenfold off or more)", "r²SCAN+rVV10": "5.7e-5, 1.3e-1, 8.6e2, 1.1e5", "PBEsol": "7.2e-6, 2.5e-2, 2.7e2, 4.6e4", "RPBE": "5.5e-6, 2.0e-2, 2.3e2, 4.0e4", "fastest_over_slowest": "10, 6.5, 3.8, 2.8"}}, "routes_in_r²SCAN+rVV10": {"barrier for hopping, in the easiest direction": "Routes of this height span the whole plane. On the corrected potential one of them has 2 moves, of 0.8 and 2.1 Å, and advances by (-2.7, 0.0) Å.", "barrier for exchange with a surface atom": "On the corrected potential the Pd atom that is pushed out ends 3.1 Å from where the adatom was, along [001]."}, "sites_and_saddles_in_r²SCAN+rVV10": {"lowest site": {"nearest_neighbours_A": "2 Pd at 2.58, 2 Pd at 2.65", "height_over_the_clean_slab's_outermost_atom_A": 1.72, "most_displaced_atom_of_the_slab": "Pd, by 0.95 Å, with its neighbours 1 Pd at 2.58, 1 Pd at 2.65, 1 Pd at 2.67, 1 Pd at 2.71, 2 Pd at 2.81, 2 Pd at 2.82, 1 Pd at 2.90 Å", "adatom's_Bader_charge_e": 0.01, "adatom's_Hirshfeld_moment_muB": 0.0, "change_in_the_work_function_eV": -0.27, "atoms_around_the_adatom_A": "Pd 0.00 0.00 0.00; Pd 1.26 1.54 -1.64; Pd -1.26 -1.40 -1.76; Pd 1.54 -1.26 -1.75; Pd -1.56 1.42 -1.61; Pd -0.20 0.28 -3.80"}, "saddle of the hop": {"energy_over_the_lowest_site_eV": 0.461, "nearest_neighbours_A": "2 Pd at 2.51, 1 Pd at 3.00", "height_over_the_clean_slab's_outermost_atom_A": 1.91, "most_displaced_atom_of_the_slab": "Pd, by 0.71 Å", "adatom's_Bader_charge_e": 0.03, "adatom's_Hirshfeld_moment_muB": 0.13, "cell's_moment_muB": 0.31, "change_in_the_work_function_eV": -0.34, "adatom's_rough_share_of_the_motion_along_the_path": 0.92, "atoms_around_the_adatom_A": "Pd 0.00 0.00 0.00; Pd -1.44 0.17 -2.05; Pd 1.57 -0.13 -1.96; Pd -0.33 -2.34 -1.85; Pd 0.54 2.37 -1.81; Pd -2.19 2.75 -1.92; Pd 2.40 -2.70 -1.87"}, "saddle of the exchange": {"energy_over_the_lowest_site_eV": 0.988, "nearest_neighbours_A": "1 Pd at 2.39, 1 Pd at 2.45, 1 Pd at 2.51, 1 Pd at 2.52, 1 Pd at 2.84", "height_over_the_clean_slab's_outermost_atom_A": 0.64, "most_displaced_atom_of_the_slab": "Pd, by 1.72 Å, with its neighbours 1 Pd at 2.39, 1 Pd at 2.45, 1 Pd at 2.51, 1 Pd at 2.52, 1 Pd at 2.83 Å", "adatom's_Bader_charge_e": -0.05, "adatom's_Hirshfeld_moment_muB": 0.0, "change_in_the_work_function_eV": -0.03, "adatom's_rough_share_of_the_motion_along_the_path": 0.47, "atoms_around_the_adatom_A": "Pd 0.00 0.00 0.00; Pd -1.38 -1.95 0.00; Pd 2.32 -0.50 -0.61; Pd -1.89 1.55 -0.58; Pd 0.92 2.26 -0.63; Pd -0.38 0.64 -2.74; Pd 0.61 -1.89 -2.61; Pd -3.47 -0.68 -0.58; Pd 2.31 0.87 -2.86; Pd -2.11 -1.80 -2.74; Pd 2.39 -3.15 -0.71; Pd -0.13 -3.97 -0.61; Pd 3.63 1.90 -0.59"}, "other site 1": {"energy_over_the_lowest_site_eV": 0.008, "place": "a long bridge (the lattice's own site)", "nearest_neighbours_A": "2 Pd at 2.57, 1 Pd at 2.67, 1 Pd at 2.68", "height_over_the_clean_slab's_outermost_atom_A": 1.72, "most_displaced_atom_of_the_slab": "Pd, by 0.34 Å", "adatom's_Bader_charge_e": 0.02, "adatom's_Hirshfeld_moment_muB": 0.0, "change_in_the_work_function_eV": -0.26, "atoms_around_the_adatom_A": "Pd 0.00 0.00 0.00; Pd -1.11 -1.55 -1.73; Pd 1.10 1.55 -1.73; Pd 1.69 -1.21 -1.67; Pd -1.67 1.19 -1.72; Pd 0.23 -0.17 -3.84"}}, "clean_surface": {"work_function_eV": {"r²SCAN+rVV10": 5.3, "PBEsol": 5.35, "RPBE": 5.06}, "top_layer's_d_band_centre_from_the_Fermi_level_eV": {"r²SCAN+rVV10": {"Pd": -1.67}}}, "free_atom": {"moment_muB": {"r²SCAN+rVV10": 0.0, "PBEsol": 0.0, "RPBE": 0.0}}, "notes_on_the_results": {"doubts": ["At the lowest site one of the slab's atoms has moved by 0.9 Å, so the adatom is partly embedded or the surface has buckled under it.", "At the lowest site an atom far from the adatom has moved by 0.9 Å, so its energy probably depends on the cell's size.", "At the saddle of the hop an atom far from the adatom has moved by 0.7 Å, so its energy probably depends on the cell's size.", "At the saddle of the exchange an atom far from the adatom has moved by 0.8 Å, so its energy probably depends on the cell's size."]}, "run_times": ["r²SCAN+rVV10 relaxation of a bulk metal in the DFT code (1 atoms): 9 s on 8 vCPUs (AMD EPYC).", "r²SCAN+rVV10 relaxation of a clean slab (80 atoms): 686 s on 16 vCPUs (AMD EPYC).", "search for sites and paths on the learned potential PET-MAD-S v1.6.0 (81 atoms): 860 s on 8 vCPUs (AMD EPYC).", "r²SCAN+rVV10 single points that steer the search in the DFT code, 9 runs (81 atoms): 312 to 947 s each on 16 vCPUs (AMD EPYC, AMD EPYC 9755, Intel Xeon, Intel Xeon 6975P-C).", "search for sites and paths on the learned potential PET-MAD-S v1.6.0, corrected to the DFT points so far, 6 runs (81 atoms): 365 to 907 s each on 8 vCPUs (AMD EPYC, Intel Xeon).", "r²SCAN+rVV10 points that settle a minimum, and its search for lower states, in the DFT code, 2 runs (81 atoms): 890 to 2,286 s each on 16 vCPUs (AMD EPYC, Intel Xeon).", "r²SCAN+rVV10 points that settle a saddle, and its search for lower states, in the DFT code, 3 runs (81 atoms): 863 to 3,544 s each on 16 vCPUs (AMD EPYC, Intel Xeon).", "r²SCAN+rVV10 single point of a clean slab, with the search for lower states, in the DFT code (80 atoms): 733 s on 16 vCPUs (AMD EPYC).", "r²SCAN+rVV10 states of a free atom in the DFT code (1 atoms): 108 s on 8 vCPUs (AMD EPYC).", "r²SCAN+rVV10 single points for the adatom's vibrations in the DFT code, 2 runs (81 atoms): 340 to 1,971 s each on 16 vCPUs (AMD EPYC, AMD EPYC 9755).", "PBEsol relaxation of a bulk metal in the DFT code (1 atoms): 7 s on 8 vCPUs (AMD EPYC).", "PBEsol relaxation of a clean slab, 2 runs (80 atoms): 36 to 327 s each on 16 vCPUs (AMD EPYC).", "PBEsol single point of a clean slab, with the search for lower states, in the DFT code (80 atoms): 518 s on 16 vCPUs (AMD EPYC).", "PBEsol states of a free atom in the DFT code (1 atoms): 14 s on 8 vCPUs (AMD EPYC).", "PBEsol points that settle a minimum, and its search for lower states, in the DFT code, 2 runs (81 atoms): 486 to 702 s each on 16 vCPUs (AMD EPYC).", "PBEsol points that settle a saddle, and its search for lower states, in the DFT code, 2 runs (81 atoms): 659 to 1,196 s each on 16 vCPUs (AMD EPYC, Intel Xeon).", "RPBE relaxation of a bulk metal in the DFT code (1 atoms): 7 s on 8 vCPUs (AMD EPYC).", "RPBE relaxation of a clean slab, 2 runs (80 atoms): 45 to 316 s each on 16 vCPUs (AMD EPYC).", "RPBE single point of a clean slab, with the search for lower states, in the DFT code (80 atoms): 521 s on 16 vCPUs (AMD EPYC).", "RPBE states of a free atom in the DFT code (1 atoms): 18 s on 8 vCPUs (AMD EPYC).", "RPBE points that settle a minimum, and its search for lower states, in the DFT code, 2 runs (81 atoms): 628 to 658 s each on 16 vCPUs (AMD EPYC, Intel Xeon).", "RPBE points that settle a saddle, and its search for lower states, in the DFT code, 2 runs (81 atoms): 858 to 1,587 s each on 16 vCPUs (AMD EPYC, Intel Xeon).", "r²SCAN+rVV10 relaxation of a clean slab (80 atoms): 25 s on one H100.", "r²SCAN+rVV10 single point of a clean slab, with the search for lower states, in the DFT code (80 atoms): 35 s on one H100.", "PBEsol relaxation of a clean slab (80 atoms): 16 s on one H100.", "PBEsol single point of a clean slab, with the search for lower states, in the DFT code (80 atoms): 32 s on one H100.", "RPBE relaxation of a clean slab (80 atoms): 17 s on one H100.", "RPBE single point of a clean slab, with the search for lower states, in the DFT code (80 atoms): 23 s on one H100."]}